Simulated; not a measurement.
{"formula": "Li4CeNp3S8", "space_group": "R-3m", "property": "relaxed structure and formation energy", "method": {"name": "r²SCAN", "program": "dft", "known_error": "On compounds of Pa to Cm in our tests, with or without rVV10, it missed over 50 measured formation enthalpies by 0.07 to 0.08 eV per atom and 147 volumes by 2.2% on average."}, "notes": ["A learned potential took the relaxation's first steps, and DFT finished it. No distortion of lower symmetry was looked for, except any that an order of spins or orbitals brings, so the crystal may be unstable against one.", "The hull is built from a list of measured and predicted phases of these elements, in the same method. Most of those were relaxed by a learned potential and then loosely by DFT, which in a few left the potential's cell as it was.", "In our tests the cohesive energies of Th to Cm missed by up to 1 eV per atom.", "A label such as Li1 counts that element's sites, in the structure's order.", "The formation energy is relative to bcc Li, fcc Ce, α-Np and orthorhombic S₈.", "Our list of phases has no other structure of this formula, so none was compared.", "r²SCAN leaves the 4f electron of trivalent Ce at the Fermi level, which can make an insulator a metal. A partly filled 4f shell has several states in r²SCAN, and a calculation can end in one that is up to 0.1 eV per atom above the lowest.", "A partly filled 5f shell has several states in r²SCAN, and a calculation can end in one that is up to 0.1 eV per atom above the lowest, with another gap and another ranking of the magnetic orders.", "The moments on neptunium are the spins alone, without the orbital moment, which opposes the spin and is usually as large or larger. The real moments on neptunium, and their order, may be quite different, or they may vanish.", "Neptunium has no stable isotope, so this crystal is radioactive.", "r²SCAN can choose the wrong magnetic order, or give one to a crystal that really has none.", "The moment on Ce is the spin alone, without the orbital moment, which opposes the spin and is usually larger."], "caution": "Some of these results are doubtful; see the notes after them.", "structure": {"cell": {"a": 8.102, "c": 18.536}, "sites": [["Li", "3a", 0, 0, 0], ["Li", "9e", 0.5, 0, 0], ["Ce", "3b", 0, 0, 0.5], ["Np", "9d", 0.5, 0, 0.5], ["S", "6c", 0, 0, 0.2504], ["S", "18h", 0.1652, 0.8348, 0.0817]], "relaxed_in": "r²SCAN", "before_relaxation": {"source": "a calculated one from the Alexandria database", "left_out_as_compressed": true, "compared_with": "the relaxed cell, which is over 3% larger"}}, "values": {"formation_energy_eV_per_atom": -1.938, "energy_above_hull_meV_per_atom": 32, "cohesive_energy_eV_per_atom": 4.88, "band_gap_eV": 0.37, "density_g_per_cm3": 5.37, "volume_Å3_per_atom": 21.95, "magnetic_order": "ferrimagnetic", "kind_of_order_is_decided_in_this_method": false, "net_moment_μB_per_formula_unit": 11.0, "dimensions_of_bonding": 3, "is_polar": false, "nearest_neighbours_Å": {"Li–S": 2.77, "Np–S": 2.81, "Ce–S": 2.84}, "neighbours": {"Li1": "6 S at 2.77 Å [LiS₆ octahedron]", "Li2": "6 S at 2.80 Å [LiS₆ octahedron, angles 86 to 94°]", "Ce": "6 S at 2.84 Å [CeS₆ octahedron]", "Np": "6 S at 2.81 Å [NpS₆ octahedron]", "S1": "3 Li at 2.80 Å and 3 Np at 2.81 Å", "S2": "3 Li (1 at 2.77 and 2 at 2.80 Å), 2 Np at 2.81 Å and 1 Ce at 2.84 Å"}, "shortest_distances_of_other_pairs_Å": {"Li–Ce": 3.87, "Li–Np": 3.87}, "lowest_mixture_of_other_formulas": [{"formula": "Np2S3", "space_group": "Pnma", "share_of_atoms": 0.469, "formation_energy_eV_per_atom": -2.181, "structure_is_from": "the Materials Project"}, {"formula": "Li2S", "space_group": "Fm-3m", "share_of_atoms": 0.281, "formation_energy_eV_per_atom": -1.511, "structure_is_from": "the Materials Project"}, {"formula": "LiCeS2", "space_group": "Pnma", "share_of_atoms": 0.25, "formation_energy_eV_per_atom": -2.09, "structure_is_by_analogy": true}], "energy_above_that_mixture_meV_per_atom": 32}, "notes_on_the_results": {"notes": ["Through its 6 S, Li1 shares edges with 6 Li and 6 Np, and corners with 6 Ce. Through its 6 S, Li2 shares edges with 6 Li, 2 Ce and 4 Np, and corners with 6 Np. Through its 6 S, Ce shares edges with 6 Li and 6 Np, and corners with 6 Li. Through its 6 S, Np shares edges with 6 Li, 2 Ce and 4 Np, and corners with 6 Li.", "The magnetic order is undecided, since the lowest states are too close to rank with confidence.", "Whether the band gap is direct is left open, since the calculated cell is nearly 4 copies of a smaller one, whose bands it folds together. r²SCAN puts the filled 5f levels of neptunium too high and the empty ones too low, so the real gap may be much wider than r²SCAN's.", "Its bands and formation energy have no values with spin–orbit coupling, since the run with it ended with other moments than the run without, which may or may not be the coupling's doing. In r²SCAN their gaps are 0.17 eV with it and 0.37 eV without it, on their own k-mesh."]}, "run_times": {"relaxation_and_ground_state": ["The learned potential PET-OMat, first guess at the structure, which DFT may not use (16 atoms): 11 s on 4 vCPUs (AMD EPYC).", "r²SCAN single point, 3 runs (16 atoms, spin-polarised): from 1.7 min to 7.0 min (both of those: 98 k-points, light settings) on 4 vCPUs (Intel Xeon), summing to 10 min.", "r²SCAN single point, 8 runs (spin-polarised, light settings): from 29 s (16 atoms, 128 k-points) to 42 min (32 atoms, 64 k-points) on 16 vCPUs (Intel Xeon), summing to 57 min.", "r²SCAN relaxation, 6 runs (16 atoms, spin-polarised): from 2.2 min (5×5×5 k-mesh, 2 steps) to 10 min (5×5×5 k-mesh, 4 steps) on 16 vCPUs (Intel Xeon), summing to 30 min.", "r²SCAN relaxation (32 atoms, 36 k-points, spin-polarised, 8 steps): 21 min on 32 vCPUs (Intel Xeon).", "r²SCAN relaxation, with its SCF unconverged, 2 runs (spin-polarised): 1.7 min (16 atoms, 5×5×5 k-mesh) and 5.6 min (32 atoms, 36 k-points) on 16 vCPUs (Intel Xeon).", "r²SCAN single point with band energies, 3 runs (16 atoms, spin-polarised): from 2.6 min (50 k-points, bands at 13 k-points) to 3.8 min (5×5×5 k-mesh, bands at 61 k-points) on 16 vCPUs (Intel Xeon), summing to 9.7 min.", "r²SCAN+SOC single point with band energies, 2 runs (16 atoms, 50 k-points): 7.8 min (bands at 13 k-points) and 18 min (with a search for the band edges over many further k-points) on 16 vCPUs (Intel Xeon).", "Together these used 47 vCPU-hours."]}}